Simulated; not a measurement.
{"formula": "SrIn2P2", "space_group": "P6_3/mmc", "property": "point defect", "of": {"defect": "Si on P's site"}, "method": {"name": "r²SCAN+rVV10 supercell at one k-point, searched from several starting structures in PBEsol, corrected for its size, and set against HSE06's band edges", "program": "VASP 6.6.1, with our DFT code for the band edges and the permittivity, and pydefect 0.10.1 for the correction", "known_error": "Twenty-four acceptors' levels were 0.26 eV from measured ones on average, and mostly too deep; formation energies were 0.5 eV off for Schottky and Frenkel pairs, nearly all in halides, and a like calculation of neutral oxygen vacancies was 0.8 eV off."}, "notes": ["Charges from +1 to −1 were calculated, in a supercell of 70 atoms whose images lie 10.9 Å apart. There, at one mean-value k-point, away from Γ, VASP relaxed seven defect structures with PBEsol, and then, with r²SCAN+rVV10, the best at each charge that the defect held. A relaxation stops, often at its first step in the second functional, once it is predicted to gain under 4 meV more in the first or 8 meV in the second, and that gain is counted. One that runs out of steps may have up to 50 meV left. The size correction (after Kumagai and Oba) uses a static permittivity of 14.6 to 17.9 by axis.", "Only the nearest neighbours are listed, so longer bonds may be left out."], "caution": "Some of these results are doubtful; see the notes after them.", "values": {"host_band_gap_eV": 1.02, "stable_charges": [0, -1], "transition_levels": [{"charges": "0/-1", "above_valence_band_eV": 0.01, "below_conduction_band_eV": 1.01, "kind": "shallow acceptor"}], "formation_energy_with_fermi_level_at_valence_band_top_eV": {"0": 0.88, "-1": 0.89}, "formation_energy_with_fermi_level_in_mid_gap_eV": 0.38, "growth_for_these_energies": {"favours_the_defect": "most", "chemical_potentials_from_elements_at_0_K_eV": {"Si": 0.0, "P": -1.0}, "in_equilibrium_with": ["elemental Si", "solid SrIn₄ from the Materials Project", "solid Sr₃Si₂P₄ (structure by analogy)"]}}, "structure": {"cell": {"a": 4.105, "c": 17.855}, "sites": [["Sr", "2a", 0, 0, 0], ["In", "4f", "1/3", "2/3", 0.1722], ["P", "4f", "1/3", "2/3", 0.6087]], "relaxed_in": "r²SCAN+rVV10", "starting_structure": "a measured one from the Crystallography Open Database"}, "ground_state": {"method": "r²SCAN+rVV10", "program": "our DFT code", "energy_above_hull_meV_per_atom": 0, "magnetic_order": "none"}, "notes_on_the_results": {"notes": ["Aligned by the mean electrostatic potential, HSE06's valence-band top lies 0.17 eV below r²SCAN+rVV10's, and its conduction-band bottom 0.07 eV above r²SCAN+rVV10's, whose gap is 0.78 eV with the supercell's settings. Unless it is said below, a deep level stays put while those edges move, so its depth changes by that edge's shift.", "The level (0/−1) is shallow: no deeper state of its hole was found by a search that began in PBEsol, and a hydrogen-like model with a calculated band mass of 0.2 free-electron masses binds it by roughly 0.011 eV.", "At a charge of −1, it has 3 In at 2.60 Å and 3 Sr at 3.05 Å, where P had 3 In at 2.63 Å and 3 Sr at 3.06 Å.", "With the Fermi level at the valence-band top, the formation energy is 1.84 eV at a charge of +1. By these runs that charge is never stable, and in a larger cell the defect may not keep it.", "With the Fermi level less than 0.13 eV below the conduction-band bottom its energy is below zero, so it would form until it had pushed the Fermi level back.", "The remaining notes are on the crystal's structure and ground state.", "Learned potentials relaxed some other structures of this formula and put them higher, and DFT didn't calculate them, so one may still be lower.", "At its size, the gap in r²SCAN+rVV10 is typically 20 to 40% too narrow, by our tests, and can be under half the real one."]}, "run_times": {"this_property": ["Our DFT code, r²SCAN single point, 2 runs (10 atoms): 7 s (72 k-points) and 9 s (243 k-points) on 4 vCPUs (AMD EPYC).", "Our DFT code, r²SCAN single point with band energies, 3 runs (10 atoms): from 9 s (128 k-points, bands at 13 k-points) to 19 s (128 k-points, bands at 66 k-points) on 4 vCPUs (AMD EPYC), summing to 38 s.", "Our DFT code, HSE06 single point with band energies (10 atoms, 98 k-points, bands at 1 k-point): 42 s on 16 vCPUs (AMD EPYC).", "Our DFT code, r²SCAN DFPT Γ-point phonons, permittivity and Born charges with their ground state (10 atoms, 128 k-points, further k-points of its own for the field's response): 60 s on 16 vCPUs (AMD EPYC).", "pydefect, finite-size charge corrections, 6 runs: 2 s each on 4 vCPUs (Intel Xeon), summing to 12 s.", "Its runs, timed or not, include those on the perfect crystal, and any on an element, but not those behind its hull of competing phases."]}}